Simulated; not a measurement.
{"formula": "Ag2CuSbS4", "space_group": "I-42m", "property": "dielectric response", "method": {"name": "r²SCAN perturbation theory, at 0 K", "program": "dft", "known_error": "In our tests against measurements, in r²SCAN, electronic permittivities were typically 5% off (81 crystals)."}, "notes": ["HSE06, or a U, can also open a gap in a crystal that is really a metal, and an insulator's response then doesn't apply to it.", "The remaining notes are on the crystal's structure and ground state.", "The ground state's two gaps alone don't show whether spin–orbit coupling has inverted the bands.", "r²SCAN puts Cu's and Ag's filled d levels too high, so such a compound's gap is typically 0.6 to 1.1 eV too narrow, and can close."], "structure": {"cell": {"a": 5.452, "c": 12.05}, "sites": [["Ag", "4d", 0, 0.5, 0.25], ["Cu", "2a", 0, 0, 0], ["Sb", "2b", 0, 0, 0.5], ["S", "8i", 0.2422, 0.2422, 0.1125]], "relaxed_in": "r²SCAN", "starting_structure": "a calculated one from the Alexandria database"}, "values": {"static_permittivity": null, "electronic_permittivity": null, "ionic_permittivity": null, "refractive_index": null, "principal_refractive_indices": null, "birefringence": null, "reflectance_below_the_gap": null, "electronic_polarisability_Å3_per_formula_unit": null, "static_permittivity_tensor": null, "electronic_permittivity_tensor": null, "born_charges_e": null, "infrared_active_frequencies_cm-1": null, "permittivity_that_each_adds": null, "other_optical_frequencies_cm-1": null, "highest_polar_longitudinal_frequency_cm-1": null}, "ground_state": {"method": "r²SCAN", "program": "dft", "energy_above_hull_meV_per_atom": 33, "magnetic_order": "none"}, "notes_on_the_results": {"notes": ["No permittivity is given. In r²SCAN the crystal has no gap, so it screens a steady field completely.", "The crystal has no gap in r²SCAN, and a separate run found one of 0.69 eV in HSE06. Band gap in HSE06, with spin–orbit coupling: 0.67 eV, against 0.69 eV without it."]}}